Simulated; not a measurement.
{"formula": "La2RuRh3As4", "space_group": "P-4m2", "property": "optical response and colour of a metal", "method": {"name": "r²SCAN", "program": "dft", "known_error": "In our tests on 21 metals, its reflectance near 633 nm missed the measured one by 4 percentage points in the median, but by 19 to 28 in copper, TiN and AuAl₂, and in an earlier test by 38 in VN."}, "notes": ["The spectrum is that of independent particles, without local fields or spin–orbit coupling. The free electrons' damping isn't calculated, but taken as 0.1 eV. The transitions between bands are smeared by 0.1 eV, and their lifetimes, which would smooth peaks and dips, are left out.", "A reflectance is a flat surface's at normal incidence, and the colour is that of its mirror reflection in daylight. They and ε are means over polarisations. The film is free-standing and has that mean ε, and the sunlight is AM1.5G. The sphere is far smaller than the wavelength, and a value for a range is a mean over photon energy.", "r²SCAN misplaces the f levels of La, so the transitions from or to them are unreliable.", "The lowest plasmon is taken as the first energy at which ε₁ rises through zero with an ε₂ under 2, or under 5 if that zero is sharp. The strongest peak of energy loss can lie far higher. Over 8 eV ε₁ often grazes zero, so the plasmon can be many eV wide, and another zero could have counted. Its energy hasn't been tested against measurement."], "structure": {"cell": {"a": 4.32, "c": 9.921}, "sites": [["La", "2g", 0, 0.5, 0.258], ["Ru", "1a", 0, 0, 0], ["Rh", "1b", 0.5, 0.5, 0], ["Rh", "2g", 0, 0.5, 0.6175], ["As", "1c", 0.5, 0.5, 0.5], ["As", "1d", 0, 0, 0.5], ["As", "2g", 0, 0.5, 0.8681]], "relaxed_in": "r²SCAN", "starting_structure": "a calculated one from the Alexandria database"}, "values": {"unscreened_plasma_energy_of_free_electrons_eV": 3.21, "least_unscreened_plasma_energy_over_polarisations_eV": 1.81, "polarisation_of_plasmon_and_onset": "across c", "lowest_plasmon_eV": 16.83, "interband_onset_eV": null, "reflectance_percent": {"450 nm": 42, "550 nm": 47, "633 nm": 50, "650 nm": 49}, "permittivity_at_633_nm": {"ε1": 3.2, "ε2": 19}, "interband_ε2": {"0.5 eV": 48, "0.75 eV": 28, "1 eV": 25, "1.25 eV": 27, "1.5 eV": 19, "2 eV": 18, "3 eV": 11, "5 eV": 9.7}, "colour_CIELAB": {"L*": 74, "a*": 2, "b*": 6, "C*": 6}, "sunlight_absorbed_by_an_opaque_piece_percent": 48, "daylight_through_a_10_nm_film_percent": 29, "width_of_hyperbolic_range_eV": 0.0, "absorption_of_a_small_sphere_in_water_um2_per_um3": {"400 to 700 nm": 16, "700 to 1350 nm": 6.4}, "mean_interband_ε2_from_800_to_2500_nm": 27}, "ground_state": {"method": "r²SCAN", "program": "dft", "energy_above_hull_meV_per_atom": 0, "magnetic_order": "none"}, "notes_on_the_results": {"notes": ["The free electrons' plasma energy is 3.21 eV (3.7 across c and 1.8 along c). The plasmon is given for light polarised across c, where the crystal conducts best. That polarisation's ε₁ first rises through zero at 1.03 eV, but with an ε₂ of 22 that is too damped to count as a plasmon. The lowest zero that is sharp, or has little loss, is the plasmon at 16.83 eV.", "For light polarised across c, the ε₂ of the transitions between bands is already over 1 at 0.3 eV, the lowest energy that is looked at, so no onset is given. A clear window, in which it stays under 1 just above the plasmon, is looked for only where the plasmon lies under 5 eV.", "At 633 nm, depending on the polarisation, it reflects 49% across c and 52% along c, a contrast of 3 points.", "The absorption of a small sphere of it in water has no strong, clear peak between 0.5 and 5 eV, but rises to 46 μm² per μm³ by 5 eV. The sphere's plasmon needs ε₁ near −3.5 and a small ε₂.", "From 0.45 eV to 1.03 eV, ε₁ is negative for one polarisation and positive for another, and that is the widest of several such stretches. But to count as hyperbolic it has to be larger in size than ε₂ in both, and no such range is 0.05 eV wide. Within that stretch it comes nearest at 0.91 eV, where ε is −4.3 + 24i across c and 6.0 + 33i along c."]}, "run_times": {"this_property": ["r²SCAN single point with independent-particle optics (10 atoms, 294 k-points, 147-point k-mesh for the optics, 175 bands, k·p interpolation between the k-points): 2.1 min on 4 vCPUs (AMD EPYC)."]}}